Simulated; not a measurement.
{"formula": "Sc2OsZn", "space_group": "P4/mmm", "property": "relaxed structure and formation energy", "method": {"name": "r²SCAN", "program": "dft", "known_error": "On alloys and other crystals with few anions or none in our tests, it missed measured formation enthalpies by 0.05 eV per atom and volumes by 1.5% on average. Its competing phases and elements may have used any of our builds. Put on one zero, their energies agreed within 0.13 meV per atom in nine of ten, but about one magnetic run in fifty ended in another state."}, "notes": ["A learned potential took the relaxation's first steps, and DFT finished it. No distortion of lower symmetry was looked for, except any that an order of spins or orbitals brings, so the crystal may be unstable against one.", "The values with spin–orbit coupling rest on a further run, with no atom moved. All the others leave it out.", "The hull is built from a list of measured and predicted phases of these elements, in the same method. Most of those were relaxed by a learned potential and then loosely by DFT, which in a few left the potential's cell as it was.", "In our tests the cohesive energies of 22 transition metals missed by 0.4 eV per atom on average, and a compound carries its elements' errors in proportion.", "The states at the Fermi level are averaged over about 0.1 eV.", "The formation energy is relative to hcp Sc (ferromagnetic in r²SCAN, unlike the real metal; the moments lower that metal by about 40 meV per Sc atom), hcp Os and hcp Zn."], "caution": "Some of these results are doubtful; see the notes after them.", "structure": {"cell": {"a": 3.272, "c": 6.563}, "sites": [["Sc", "2g", 0, 0, 0.2315], ["Os", "1c", 0.5, 0.5, 0], ["Zn", "1d", 0.5, 0.5, 0.5]], "relaxed_in": "r²SCAN", "before_relaxation": {"source": "a calculated one from the Open Quantum Materials Database", "space_group": "P4/mmm", "cell": {"a": 3.277, "c": 6.619}, "sites": [["Sc", "2g", 0, 0, 0.2308], ["Os", "1c", 0.5, 0.5, 0], ["Zn", "1d", 0.5, 0.5, 0.5]]}}, "values": {"formation_energy_eV_per_atom": -0.499, "energy_above_hull_meV_per_atom": 0, "cohesive_energy_eV_per_atom": 4.91, "band_gap_eV": 0.0, "states_at_fermi_level_per_eV_per_atom": 0.51, "unenhanced_sommerfeld_coefficient_mJ_per_K2_per_mol_of_atoms": 1.2, "density_g_per_cm3": 8.17, "volume_Å3_per_atom": 17.56, "magnetic_order": "none", "formation_energy_with_spin_orbit_eV_per_atom": -0.491, "band_gap_with_spin_orbit_eV": 0.0, "states_at_fermi_level_with_spin_orbit_per_eV_per_atom": 0.49, "dimensions_of_bonding": 3, "is_polar": false, "nearest_neighbours_Å": {"Sc–Os": 2.77, "Sc–Zn": 2.91}, "neighbours": {"Sc": "4 Os at 2.77 Å, 4 Zn at 2.91 Å and 6 Sc (1 at 3.04, 4 at 3.27 and 1 at 3.52 Å)", "Os": "8 Sc at 2.77 Å, 4 Os at 3.27 Å and 2 Zn at 3.28 Å", "Zn": "8 Sc at 2.91 Å, 4 Zn at 3.27 Å and 2 Os at 3.28 Å"}, "lowest_mixture_of_other_formulas": [{"formula": "Sc3OsZn2", "space_group": "Cmmm", "share_of_atoms": 0.5, "formation_energy_eV_per_atom": -0.479, "structure_is_from": "Alexandria"}, {"formula": "Sc3Os2Zn", "space_group": "P-3m1", "share_of_atoms": 0.5, "formation_energy_eV_per_atom": -0.464, "structure_is_by_analogy": true}], "energy_above_that_mixture_meV_per_atom": -27}, "notes_on_the_results": {"notes": ["Learned potentials relaxed some other structures of this formula and put them higher, and DFT didn't calculate them, so one may still be lower. The nearest is in space group Fm-3m, and is estimated to lie about 15 meV per atom higher.", "The relaxed crystal is itself among the listed phases, one from OQMD.", "No lower state came from starting with parallel spins."]}, "run_times": {"relaxation_and_ground_state": ["The learned potential PET-MAD, first guess at the structure, which DFT may not use (4 atoms): 18 s on 4 vCPUs (AMD EPYC).", "r²SCAN single point, 4 runs (4 atoms): from 7 s (432 k-points, light settings) to 10 s (432 k-points, spin-polarised, light settings) on 4 vCPUs (Intel Xeon), summing to 34 s.", "r²SCAN relaxation (4 atoms, 512 k-points, 5 steps): 11 s on 4 vCPUs (Intel Xeon).", "r²SCAN relaxation (4 atoms, 2,800 k-points, 5 steps): 12 s on 16 vCPUs (Intel Xeon).", "r²SCAN single point with band energies (4 atoms, 576 k-points, bands at 269 k-points): 10 s on 4 vCPUs (Intel Xeon).", "r²SCAN single point with density of states (4 atoms, 2,000 k-points): 23 s on 4 vCPUs (Intel Xeon).", "r²SCAN+SOC single point with density of states (4 atoms, 2,000 k-points): 16 s on 16 vCPUs (Intel Xeon).", "Together these used 14 vCPU-minutes."]}}